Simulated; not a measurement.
{"formula": "PuOBr2", "space_group": "Immm", "property": "refractive index and optical absorption", "method": {"name": "r²SCAN+rVV10 by independent particles, moved to HSE06's gap, without excitons, local fields, phonons or spin–orbit coupling", "program": "dft", "known_error": "We have no test on magnets, and in our tests on 54 other crystals with direct gaps over 1.2 eV, it missed the refractive index measured below the gap by 3% on average."}, "notes": ["Spin–orbit coupling, which is left out, splits a partly filled f shell, and may change the gap and this spectrum markedly.", "The onsets share the error of HSE06's gap. We have no test on such magnets, and in our tests on four magnetic dioxides of actinides HSE06 missed the measured gap by 0.3 eV on average.", "Coordinates of k are in the reciprocal axes of the conventional cell.", "The remaining notes are on the crystal's structure and ground state.", "A partly filled 5f shell has several states in r²SCAN, and a calculation can end in one that is up to 0.1 eV per atom above the lowest, with another gap and another ranking of the magnetic orders.", "r²SCAN puts the filled 5f levels of plutonium too high and the empty ones too low, so the real gap may be much wider than r²SCAN's, as it was by 1.5 to 2 eV in our tests of three dioxides.", "With spin–orbit coupling a gap in r²SCAN+rVV10 is usually too narrow, so it needn't be nearer the real one than the gap without.", "r²SCAN+rVV10 can choose the wrong magnetic order, or give one to a crystal that really has none."], "caution": "Some of these results are doubtful; see the notes after them.", "values": {"refractive_index_at_long_wavelengths": 2.06, "electronic_permittivity": 4.26, "refractive_index_at_589_nm": 2.18, "refractive_index_at_589_nm_by_polarisation": {"along a": 2.42, "along b": 2.15, "along c": 1.97}, "birefringence_at_long_wavelengths": 0.306, "birefringence_at_589_nm": 0.45, "abbe_number": null, "onset_of_direct_absorption_at_1_per_μm_eV": 2.8, "onset_above_band_gap_eV": 0.64, "onset_of_direct_absorption_at_10_per_μm_eV": 3.14, "direct_absorption_at_589_nm_per_μm": 0, "efficiency_of_an_ideal_solar_cell_0.5_μm_thick_by_direct_absorption_percent": 5.3}, "structure": {"cell": {"a": 4.109, "b": 4.341, "c": 12.35}, "sites": [["Pu", "2a", 0, 0, 0], ["O", "2b", 0, 0.5, 0.5], ["Br", "4j", 0.5, 0, 0.3485]], "relaxed_in": "r²SCAN+rVV10", "starting_structure": "a calculated one from the Open Quantum Materials Database"}, "ground_state": {"method": "r²SCAN+rVV10", "program": "dft", "energy_above_hull_meV_per_atom": 95, "magnetic_order": "ferromagnetic", "kind_of_order_is_decided_in_this_method": false}, "notes_on_the_results": {"notes": ["Every transition is moved up by 1.59 eV, which makes the least direct gap 2.77 eV, as in HSE06. The band gap in HSE06 is 2.15 eV, and without phonons nothing is absorbed between the two.", "The transition across r²SCAN+rVV10's least direct gap, at a point near k = (0.11, 0.44, 0), is forbidden or nearly so: its Kane energy 2|p|²/m is under 0.01 eV. No transition at that point up to 3.0 eV higher has a mean Kane energy of 1 eV.", "Some polarisation reaches 1 per μm at 2.78 eV, and at 3.00 eV all of them do, a spread of 0.22 eV. By axis, it is first reached at 2.78 eV along a, 2.88 eV along b and 3.00 eV along c.", "Up to 10 eV, the mean ε₂, smoothed by 0.1 eV, has peaks of 3.4 at 3.3 eV, 1.7 at 4.6 eV, 3.0 at 6.2 eV and 4.0 at 7.2 eV.", "The mean index rises by 0.1429 from 656 to 486 nm, for an Abbe number of 8.3, which doesn't count, since with phonons the crystal would absorb some of that light across its indirect gap.", "Sunlight (AM1.5G) offers 11.5 mA/cm² above the band gap of 2.15 eV, of which a film 500 nm thick on a mirror, with no reflection at its front, absorbs 3.2 by direct transitions. With only the radiative loss of a perfect absorber with that gap, a film's efficiency would be 5.3%. With so indirect a gap a real film also absorbs with a phonon's help, as silicon does, and could be far more efficient. That is as uncertain as the absorption near the edge.", "The shift exceeds the gap that it corrects, so the strength of the absorption near the edge is uncertain. Where that absorption is strong, the index is uncertain too, even at long wavelengths. In a magnet one shift for all transitions is crude, and those within an ion's own shell, which colour many such crystals, are missing. Local fields would lower the index and the absorption most for light polarised perpendicular to its layers. In our tests on four layered semiconductors, that index less the one within the layers was 0.2 to 0.6 too high, so a large birefringence may be half the real one, and a small one many times too small or of the wrong sign. With Pu, spin–orbit coupling could lower the edge by anything from almost nothing to about 1.2 eV, and no value from this spectrum is corrected for that. If p, d or f levels of Pu form a band edge, spin–orbit coupling mixes them, which can brighten a weak or forbidden transition, though not one that parity forbids, and can shrink the spread between polarisations. r²SCAN+rVV10 misplaces the f levels of Pu, so the transitions from or to them are unreliable.", "The remaining notes are on the crystal's structure and ground state.", "The crystal's relaxation began in space group C2/m with 4 atoms in the primitive cell, and ended within 0.03 Å of the higher symmetry of space group Immm.", "The ground state's moments on plutonium are the spins alone, without the orbital moments that spin–orbit coupling brings. The real moments on plutonium, and their order, may be quite different, or they may vanish.", "The magnetic order is undecided, since the lowest states are too close to rank with confidence."]}, "run_times": {"this_property": ["HSE06 single point with band energies, 2 runs (4 atoms, 64 k-points, bands at 7 k-points, spin-polarised): 1.8 to 2.4 min each on 16 vCPUs (Intel Xeon).", "PBEsol+U single point, 2 runs (4 atoms, 32 k-points, spin-polarised): 8 s each on 4 vCPUs (Intel Xeon).", "PBEsol+U search for the lowest filling of the orbitals (4 atoms, 32 k-points, spin-polarised, light settings): 11 s on 4 vCPUs (Intel Xeon).", "r²SCAN+rVV10 single point with independent-particle optics, 2 runs (4 atoms, 392 k-points, spin-polarised): 61 s (1 k-point for the optics, 19 empty bands) and 9.0 min (33 empty bands, k·p interpolation between the k-points) on 4 vCPUs (Intel Xeon).", "Together these used 1.8 vCPU-hours."]}}